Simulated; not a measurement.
{"formula": "Li6Np2O7", "space_group": "P-1", "property": "magnetic ordering temperature, exchange couplings and magnons", "method": {"name": "r²SCAN+U (U = 1 eV on Np) fit to collinear orders' energies, with a classical Monte Carlo", "program": "The DFT code and UppASD 6.0.2", "known_error": "Our tests had too few crystals with such spins to give its error."}, "notes": ["The couplings are from the energies of collinear orders, with the relaxed crystal held. 23 runs were made, in cells of up to 30 atoms. The k-meshes have 24 to 48 points.", "The Curie–Weiss temperature is much rougher than an ordering temperature, and can have the wrong sign where couplings compete.", "With the same couplings, quantum spins S would have mean-field and Curie–Weiss temperatures (S + 1)/S times as large as these classical ones.", "With a U the couplings and magnons may still be too strong. Classical spins order too low, which can hide that in the temperature.", "The remaining notes are on the crystal's structure and ground state.", "The ground state's moments on neptunium are the spins alone, without the orbital moments that spin–orbit coupling brings. The real moments on neptunium, and their order, may be quite different, or they may vanish.", "With spin–orbit coupling a gap in r²SCAN+U is usually too narrow, so it needn't be nearer the real one than the gap without.", "r²SCAN+U can choose the wrong magnetic order, or give one to a crystal that really has none."], "caution": "Some of these results are doubtful; see the notes after them.", "values": {"neel_temperature_K": null}, "structure": {"cell": {"a": 5.978, "b": 5.648, "c": 5.963, "alpha": 67.42, "beta": 86.79, "gamma": 85.54}, "sites": [["Li", "2i", 0.1289, 0.4237, 0.6602], ["Li", "2i", 0.169, 0.2019, 0.1686], ["Li", "2i", 0.5356, 0.7697, 0.5686], ["Np", "2i", 0.33, 0.7443, 0.0575], ["O", "1a", 0, 0, 0], ["O", "2i", 0.175, 0.4285, 0.3399], ["O", "2i", 0.3474, 0.5075, 0.8267], ["O", "2i", 0.4492, -0.0084, 0.2487]], "relaxed_in": "r²SCAN+U (U = 1 eV on Np)", "starting_structure": "a calculated one from the Open Quantum Materials Database"}, "ground_state": {"method": "r²SCAN+U", "program": "dft", "energy_above_hull_meV_per_atom": 34, "magnetic_order": "antiferromagnetic"}, "notes_on_the_results": {"notes": ["Because of the f moments of Np, none of the figures below is given as a value.", "They are fitted to E = −Σ J e·e over pairs of unit vectors, so a positive J favours parallel spins. There are 12 couplings, out to 7.4 Å, which take in those of longer bonds. Of the couplings, 1 is too small to tell from none, and taken as none. The fit has no separate term for one bond within that reach, at 7.36 Å, so its coupling is either missing or taken in by others. The fit misses the energies by 0.00 meV per spin, where those energies span 5.7 meV per spin. The spins are Np 3.0 μB, by the orders' net moments. Spin–orbit coupling is left out, and the functional describes the f moments of Np badly, so what follows may be far from the truth.", "The chief couplings in meV, each with the first atom's number of such neighbours and how their spins lie: Np–Np +1.58 (1 at 3.49 Å, parallel), +2.10 (1 at 3.56 Å, parallel), −1.84 (1 at 4.63 Å, opposed), −0.10 (1 at 5.21 Å, opposed), −0.01 (1 at 5.36 Å, parallel), +0.10 (2 at 5.65 Å, parallel), +0.01 (2 at 5.96 Å, parallel), +0.03 (2 at 5.98 Å, opposed), +0.04 (1 at 6.26 Å, opposed), +0.03 (1 at 6.43 Å, parallel), +0.01 (2 at 6.45 Å, parallel).", "All of one atom's couplings add up to: Np +5.78 meV. In such a sum each counts as positive where it favours this order. In the model, parallel spins lie 1.9 meV per spin above this order, with the structure held.", "In the model this order is stable against every small turn, so no spiral, canting or other order lies lower.", "In a classical Monte Carlo (UppASD) it orders at 10.0 K, against 22 K in mean field. In one direction its order has next to no stiffness, since its layers or chains are hardly coupled or since couplings cancel, and a lone layer or chain of such spins never quite orders. So the Monte Carlo's figure is only an estimate: the temperature at which the order spreads across the finite sample that was simulated, or across one of its layers. Whether and where the real crystal orders would depend on its anisotropy and on quantum fluctuations, which are left out. The Curie–Weiss temperature is +8.1 K for these classical spins.", "Magnons, by UppASD's linear spin-wave theory without anisotropy: their band is 6.0 meV wide, and long waves travel at 1.1 km/s in the fastest direction and 0.13 in the slowest.", "The remaining notes are on the crystal's structure and ground state.", "The crystal's relaxation moved far from the starting structure."]}, "run_times": {"this_property": ["r²SCAN+U single point, 21 runs (30 atoms, spin-polarised): from 21 s to 68 s (both of those: 24 k-points) on 16 vCPUs (Intel Xeon), summing to 15 min.", "r²SCAN+U single point, 2 runs (15 atoms, 48 k-points, spin-polarised): 43 to 76 s each on 4 vCPUs (Intel Xeon).", "UppASD, classical Heisenberg Monte Carlo temperature scan with the model's ground state and spin waves (4 spins and 30 couplings per cell, supercells of some thousands of spins): 33 s on 16 vCPUs (AMD EPYC).", "Together these used 4.3 vCPU-hours."]}}